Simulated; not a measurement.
{"formula": "CdSiAsP", "space_group": "Cc", "property": "point defect", "of": {"defect": "C on As's site"}, "method": {"name": "r²SCAN supercell at one k-point, searched from several starting structures in PBEsol, corrected for its size, and set against HSE06's band edges", "program": "VASP 6.6.1, with our DFT code for the band edges and the permittivity, and pydefect 0.10.1 for the correction", "known_error": "Twenty-four acceptors' levels were 0.26 eV from measured ones on average, and mostly too deep; formation energies were 0.5 eV off for Schottky and Frenkel pairs, nearly all in halides, and a like calculation of neutral oxygen vacancies was 0.8 eV off."}, "notes": ["Charges from +1 to −1 were calculated, in a supercell of 48 atoms whose images lie 10.6 Å apart. There, at one mean-value k-point, away from Γ, VASP relaxed ten defect structures with PBEsol, and then, with r²SCAN, the best at each charge that the defect held. A relaxation stops, often at its first step in the second functional, once it is predicted to gain under 4 meV more in the first or 8 meV in the second, and that gain is counted. One that runs out of steps may have up to 50 meV left. The size correction (after Kumagai and Oba) uses a static permittivity of 12.5 to 13.2 by axis.", "Only the nearest neighbours are listed, so longer bonds may be left out.", "The remaining notes are on the crystal's structure and ground state.", "The gap in r²SCAN is typically 20 to 30% too narrow, by our tests."], "caution": "Some of these results are doubtful; see the notes after them.", "structure": {"cell": {"a": 8.217, "b": 8.213, "c": 6.694, "beta": 127.05}, "sites": [["Cd", "4a", 0, 0.1332, 0], ["Si", "4a", 0.0128, 0.38, 0.5], ["As", "4a", 0.1545, 0.1443, 0.7493], ["P", "4a", 0.1121, 0.3991, 0.251]], "relaxed_in": "r²SCAN", "starting_structure": "a calculated one from the Open Quantum Materials Database"}, "values": {"host_band_gap_eV": 1.82, "stable_charges": [0, -1], "transition_levels": [{"charges": "0/-1", "above_valence_band_eV": 0.02, "below_conduction_band_eV": 1.79, "kind": "shallow acceptor"}], "formation_energy_with_fermi_level_at_valence_band_top_eV": {"0": 3.0, "-1": 3.02}, "formation_energy_with_fermi_level_in_mid_gap_eV": 2.11, "growth_for_these_energies": {"favours_the_defect": "most", "chemical_potentials_from_elements_at_0_K_eV": {"C": -0.23, "As": -0.11}, "in_equilibrium_with": ["solid CdSiAs₂ from the Materials Project", "solid Cd₃As₂ from the Materials Project", "solid CdAs₂ from the Materials Project", "solid SiC from the Materials Project"]}}, "ground_state": {"method": "r²SCAN", "program": "our DFT code", "energy_above_hull_meV_per_atom": 3, "magnetic_order": "none"}, "notes_on_the_results": {"notes": ["Aligned by the mean electrostatic potential, HSE06's valence-band top lies 0.24 eV below r²SCAN's, and its conduction-band bottom 0.11 eV above r²SCAN's, whose gap is 1.46 eV with the supercell's settings. Unless it is said below, a deep level stays put while those edges move, so its depth changes by that edge's shift.", "The level (0/−1) is shallow: no deeper state of its hole was found by a search that began in PBEsol, and a hydrogen-like model with a calculated band mass of 0.3 free-electron masses binds it by roughly 0.024 eV.", "At a charge of −1, it has 2 Si at 1.86 Å and 2 Cd at 2.33 Å, where As had 2 Si at 2.36 Å and 2 Cd at 2.65 Å.", "These energies put the crystal 3 meV per atom above its competing phases of other formulas, which is within the functional's error, so it is taken as level with them, which narrows the chemical potentials' range or fixes them.", "With the Fermi level at the valence-band top, the formation energy is 4.00 eV at a charge of +1. By these runs that charge is never stable, and in a larger cell the defect may not keep it."]}, "run_times": {"this_property": ["Our DFT code, r²SCAN single point (8 atoms, 60 k-points): 10 s on 4 vCPUs (AMD EPYC).", "Our DFT code, HSE06 single point with band energies (8 atoms, 80 k-points, bands at 4 k-points): 86 s on 16 vCPUs (AMD EPYC).", "Our DFT code, r²SCAN single point with band energies (8 atoms, 5×5×5 k-mesh, bands at 4 k-points): 13 s on 4 vCPUs (AMD EPYC).", "Our DFT code, r²SCAN DFPT Γ-point phonons, permittivity and Born charges with their ground state (8 atoms, 128 k-points, further k-points of its own for the field's response): 90 s on 16 vCPUs (AMD EPYC).", "pydefect, finite-size charge corrections, 9 runs: 2 s each on 4 vCPUs (AMD EPYC), summing to 18 s.", "Its runs, timed or not, include those on the perfect crystal, and any on an element, but not those behind its hull of competing phases."]}}